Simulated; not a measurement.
{"formula": "AgCdCl6", "space_group": "P-1", "property": "relaxed structure and formation energy", "method": {"name": "r²SCAN+rVV10", "program": "dft", "known_error": "On layered crystals in our tests, it missed measured formation enthalpies by 0.08 eV per atom and volumes by 1.9% on average. Its competing phases and elements may have used any of our builds. Put on one zero, their energies agreed within 0.13 meV per atom in nine of ten, but about one magnetic run in fifty ended in another state."}, "notes": ["The hull is built from a list of measured and predicted phases of these elements, in the same method. Most of those were relaxed by a learned potential and then loosely by DFT, which in a few left the potential's cell as it was.", "In our tests the cohesive energies of 22 transition metals missed by 0.4 eV per atom on average, and a compound carries its elements' errors in proportion.", "A label such as Cl1 counts that element's sites, in the structure's order.", "The formation energy is relative to fcc Ag, hcp Cd and Cl₂ molecules.", "Our list of phases has no other structure of this formula, so none was compared.", "Its gap is called direct or indirect in the zone of the magnetic cell, which is twice as large as the crystal's primitive cell and folds its bands.", "Without a U, the gap in r²SCAN+rVV10 of a compound with moments on an open d shell can be several times too narrow.", "r²SCAN+rVV10 can choose the wrong magnetic order, or give one to a crystal that really has none."], "values": {"formation_energy_eV_per_atom": -0.768, "energy_above_hull_meV_per_atom": 36, "cohesive_energy_eV_per_atom": 2.31, "band_gap_eV": 0.6, "gap_is_direct": false, "least_direct_gap_eV": 0.64, "density_g_per_cm3": 3.32, "volume_Å3_per_atom": 27.04, "magnetic_order": "antiferromagnetic", "kind_of_order_is_decided_in_this_method": true, "net_moment_μB_per_formula_unit": 0.0, "dimensions_of_bonding": 2, "is_polar": false, "nearest_neighbours_Å": {"Cl–Cl": 1.99, "Ag–Cl": 2.46, "Cd–Cl": 2.59}, "neighbours": {"Ag": "6 Cl (2 at 2.46, 2 at 2.48 and 2 at 2.98 Å) [AgCl₆ octahedron, uneven bonds, angles 85 to 95°]", "Cd": "6 Cl (2 at 2.59, 2 at 2.65 and 2 at 2.68 Å) [CdCl₆ octahedron, angles 84 to 96°]", "Cl1": "1 Ag at 2.48 Å and 2 Cd at 2.65 and 2.68 Å", "Cl2": "2 Ag at 2.46 and 2.98 Å and 1 Cd at 2.59 Å", "Cl3": "1 Cl at 1.99 Å"}, "shortest_distances_of_other_pairs_Å": {"Ag–Cd": 3.69, "Ag–Ag": 3.89, "Cd–Cd": 3.89}, "lowest_mixture_of_other_formulas": [{"formula": "CdCl2", "space_group": "R-3m", "share_of_atoms": 0.375, "formation_energy_eV_per_atom": -1.429, "structure_is_from": "the Materials Project"}, {"formula": "Ag3Cl5", "space_group": "C2/m", "share_of_atoms": 0.333, "formation_energy_eV_per_atom": -0.621, "structure_is_by_analogy": true}, {"formula": "Cl2", "space_group": "Cmce", "share_of_atoms": 0.292, "formation_energy_eV_per_atom": -0.207, "structure_is_from": "the Materials Project"}], "energy_above_that_mixture_meV_per_atom": 36}, "structure": {"cell": {"a": 3.887, "b": 6.517, "c": 8.807, "alpha": 103.73, "beta": 90.56, "gamma": 93.42}, "sites": [["Ag", "1a", 0, 0, 0], ["Cd", "1e", 0.5, 0.5, 0], ["Cl", "2i", 0.0033, 0.6316, 0.8389], ["Cl", "2i", 0.4143, 0.1204, 0.8248], ["Cl", "2i", 0.4543, 0.3569, 0.5199]], "relaxed_in": "r²SCAN+rVV10", "before_relaxation": {"source": "a calculated one from the Alexandria database", "space_group": "P-1", "cell": {"a": 4.106, "b": 6.694, "c": 8.985, "alpha": 106.17, "beta": 90.74, "gamma": 95.27}, "sites": [["Ag", "1a", 0, 0, 0], ["Cd", "1e", 0.5, 0.5, 0], ["Cl", "2i", 0.0043, 0.626, 0.8458], ["Cl", "2i", 0.3963, 0.1177, 0.8276], ["Cl", "2i", 0.4487, 0.3577, 0.5129]]}}, "notes_on_the_results": {"notes": ["DFT reaches this structure both by itself and after a learned potential has taken the relaxation's first steps. No distortion of lower symmetry was looked for, except any that an order of spins or orbitals brings, so the crystal may be unstable against one.", "Through its 6 Cl, Ag shares edges with 2 Ag and 4 Cd. Through its 6 Cl, Cd shares edges with 4 Ag and 2 Cd.", "The strongest bonds, judged by their lengths, form layers and separate Cl₂ groups, and the shortest contact between those is Cl–Cl at 3.40 Å."]}, "run_times": {"relaxation_and_ground_state": ["The learned potential PET-MAD, first guess at the structure, which DFT may not use (8 atoms): 21 s on 4 vCPUs (Intel Xeon).", "r²SCAN+rVV10 single point, 3 runs (8 atoms): from 14 s (96 k-points, light settings) to 19 s (48 k-points, spin-polarised) on 4 vCPUs (Intel Xeon), summing to 50 s.", "r²SCAN+rVV10 single point, 13 runs (spin-polarised): from 4 s (8 atoms, 96 k-points, light settings) to 23 s (8 atoms, 240 k-points) on 16 vCPUs, summing to 1.9 min.", "r²SCAN+rVV10 relaxation, 6 runs (spin-polarised): from 6 s (8 atoms, 48 k-points, 2 steps) to 16 s (8 atoms, 192 k-points, 2 steps) on 16 vCPUs, summing to 71 s.", "r²SCAN+rVV10 single point with band energies, 2 runs (16 atoms, 96 k-points, spin-polarised): 21 s (bands at 53 k-points) and 24 s (bands at 190 k-points) on 16 vCPUs (AMD EPYC).", "Together these used 65 vCPU-minutes."]}}